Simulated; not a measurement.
{"subject": "A step of wet etching: the Si–H bond of Si(SiH₃)(OH)₂–H, attacked in water by ClO⁻, as an oxidant, with 3 further water molecules", "context": "The cluster is a free molecule that stands for one site of silicon, with no lattice to hold it. The etchant is met in alkaline hypochlorite. Clusters and etchants are crossed systematically, so this needn't be a workable etch, and one step's rate isn't a film's etch rate.", "cluster_smiles": "O[Si:1](O)([SiH3])[H:2]", "etchant_smiles": "[O-:3][Cl:4]", "numbered_atoms": "1 is the centre, 2 leaves it, and 3 or an atom like it attacks, and parts from 4. Protons on N, O, S and halogens are free to move, so the names are of the starting forms.", "total_charge": -1, "method": {"search": "A learned potential (OrbMol-v2), with a correction for the solvent that we fitted to DFT, searched at random for the complexes, intermediates and saddles, with protons passing directly or by way of the other molecules. It kept only paths on which the named etchant breaks the named bond, though a water may bind the centre too, and which leave the cluster's other bonds whole. So an attack by another of the molecules, on another bond or on a capping group may be faster. Most of that search ran on a quicker network that we taught to copy the potential, which then refined the lowest. All structures are closed shells, so no path by way of radicals, or of the solid's own electrons and holes, was searched.", "structures_and_vibrations": "B3LYP-D4 in PySCF, in a C-PCM continuum of water with SMD's radii (but at least 2 Å for metals), then converged the lowest candidates, followed each saddle downhill to both its ends by relaxations in short steps, and gave the vibrations, by differences of its forces. Its basis is def2-SVP on H to F, and def2-TZVP on heavier atoms without the main groups' f functions, with diffuse functions on N, chalcogens and halogens. Every structure, vibration and energy here is from DFT or beyond. ", "energies": "Final energies are single points by PySCF, in the def2-TZVPD basis with density fitting, in SMD's continuum of water at 25 °C, with SMD18's radii for Br and I and at least 2 Å for each metal. Elements past Kr have def2's scalar-relativistic core potentials, and there is no other relativity, no spin–orbit coupling and no counterpoise correction. The second continuum is C-PCM, with 1.2 times the van der Waals radii (1.32 Å for H, and at least 2.4 Å for metals) and no surface tensions. The values in a vacuum are on the same structures. There most ions with two or more negative charges don't bind their last electrons, which only the basis holds in. CCSD(T) is a composite estimate of its basis limit in a vacuum, with ωB97M-V's solvation energy added: Hartree–Fock in quadruple zeta, MP2's correlation extrapolated from triple and quadruple zeta (both by PySCF), and Psi4's DLPNO-CCSD(T) less its local MP2 in triple zeta, with its normal cut-offs, but for a tight one on pairs and looser ones on triples. The bases are jun-cc-pV(n+d)Z for H, B to F and Al to Cl, cc-pwCVnZ for the d block, and aug-cc-pwCVnZ less its highest diffuse shell for the heavier p block, with core potentials from Cu on. The d block's outer cores and the heavier p block's d shells are correlated, and other cores are frozen. On 14 small reactions of ours, the local approximation was 0.014 eV (0.6% of their mean size) from canonical CCSD(T) on average, and at most 0.04 eV (3%), and bound every complex a little too weakly.", "charges_and_bond_orders": "Charges, Wiberg's bond orders (both in intrinsic atomic orbitals) and frontier levels are ωB97M-V's in SMD. Atoms are numbered by their lines in that point's own structure, and angles are in degrees.", "free_energies": "A free energy adds to each method's energy the zero-point and thermal terms of a rigid rotor and harmonic oscillator, with Grimme's free-rotor entropy for soft modes, at 1 mol/L. Each state is the lowest arrangement that was found for it, with no symmetry number or entropy of conformers, so values are for one bond. Changes of conformer and of hydrogen bonds, the moves of protons away from an intermediate's centre or within the reactants' and products' complexes, and a metal's uptake of water are all taken to be fast.", "barriers_and_rates": "The barrier is the largest rise in free energy along the path, from the separate reactants, their complex, or any intermediate that is reached before that rise's top. B3LYP-D4, with estimated thermal terms, judges which minima off the path are so reached. But where such a minimum seemed deep enough to raise the barrier, and its way in lay within about 30 kJ/mol of that top, ωB97M-V at 25 °C settles it for all methods. Every method's barrier is along the path that is lowest by ωB97M-V, which needn't be its own lowest. Rates are Eyring's, with no tunnelling or recrossing. The continuum is that of pure water at 25 °C at every temperature, which is a rough stand-in for a hot or concentrated bath, and its own entropy is counted in the energy. Bringing molecules together costs a gas's entropy here, so a barrier from the separate reactants probably grows too fast with temperature, by roughly 15 kJ/mol in 100 K, and these rates give no reliable activation energy."}, "known_errors": "These calculations missed their check against measurements, in every method. On 31 measured rates of molecules in water, ωB97M-V's barriers are 13 kJ/mol (17%) off on average, which is over a hundredfold in rate. It orders 49 of 53 clearly different pairs of molecules' rates rightly, but its differences are about as far off as the measured ones are large. Against 19 etch rates of Si, Ge and their compounds, each taken as one site's barrier, it's 27 kJ/mol (30%) off, and orders only 16 of 21 clear pairs rightly, so it doesn't predict selectivities. Its 22 activation energies are 30 kJ/mol (51%) too low on average. No molecule tested an oxidation, fluoride's attack on Si, or any bond of Si or Ge but Si–O, and nothing tested HfO₂, ZrO₂, a low-k film or any III–V compound but AlN. For Si–Si and Si–H bonds, ωB97M-V's barriers are 4 kJ/mol (5%) off on average against five etch rates of silicon, in baths with no oxidant. The products' complex is the lowest oxidised form that was found, which may lie further steps beyond the last saddle. The search sought only the transfer of the oxidant's O, and not of its Cl, which may be much faster. In our own tests, three new searches in place of the one, with an earlier and less thorough way of following them up, moved 102 barriers by 4 kJ/mol (6%) on average, 13 of them by over 10, and by at most 26. Converging and vibrating the structures again in a triple-zeta basis on every atom moved 21 smaller cases' barriers by 1.2 kJ/mol (1.4%) on average, and by at most 4. The forces leave out the grid's response. Adding it, on a finer grid, moved 34 structures' free energies by 0.3 kJ/mol on average (0.4% of a typical barrier), and by at most 3.", "separate_reactants": {"about": "The zero of every level is the cluster alone at 1 mol/L, and the etchant together with its waters at 1 mol/L, each in the continuum.", "cluster": {"centre": "Si2", "centre's_charge": 1.24, "centre's_neighbours": [{"atoms": "Si2–H6", "group": "H, which leaves", "length_ang": 1.486, "bond_order": 0.87, "charge": -0.21}, {"atoms": "Si2–O1", "group": "OH", "length_ang": 1.658, "bond_order": 0.75, "charge": -0.92, "hydrogen_bonds_accepted": 0, "angle_from_the_leaving_atom": 109}, {"atoms": "Si2–O3", "group": "OH", "length_ang": 1.658, "bond_order": 0.75, "charge": -0.92, "hydrogen_bonds_accepted": 0, "angle_from_the_leaving_atom": 109}, {"atoms": "Si2–Si4", "group": "SiH₃", "length_ang": 2.342, "bond_order": 0.96, "charge": 0.35, "angle_from_the_leaving_atom": 115}], "highest_filled_eV": -10.141, "lowest_empty_eV": 0.832}, "etchant_with_its_waters": {"molecules": "OCl⁻ + 3 H₂O", "highest_filled_eV": -9.177, "imaginary_modes_counted_as_real_per_cm": ["35i"]}}, "mechanism": "oxidation in several steps", "lowest_path_found": [{"point": "the reactants' complex", "molecules": "Si₂H₆O₂ + OCl⁻ + 3 H₂O", "free_energy_at_25_C_kJ_per_mol": {"ωB97M-V": 12.7, "PBE0-D3(BJ)": 4.5, "r²SCAN-D4": 0.7, "LC-ωPBE-D3(BJ)": 15.5, "CCSD(T)": 16.9, "ωB97M-V in C-PCM": 7.7}, "energy_without_thermal_terms_by_ωB97M-V_kJ_per_mol": -59.0, "centre": "Si2", "centre's_charge": 1.24, "centre's_neighbours": [{"atoms": "Si2–H5", "group": "H, which leaves", "length_ang": 1.484, "bond_order": 0.89, "charge": -0.19}, {"atoms": "Si2–O1", "group": "OH", "length_ang": 1.643, "bond_order": 0.79, "charge": -0.95, "hydrogen_bonds_accepted": 0, "angle_from_the_leaving_atom": 106}, {"atoms": "Si2–O3", "group": "OH", "length_ang": 1.65, "bond_order": 0.77, "charge": -0.94, "hydrogen_bonds_accepted": 0, "angle_from_the_leaving_atom": 105}, {"atoms": "Si2–Si4", "group": "SiH₃", "length_ang": 2.359, "bond_order": 0.91, "charge": 0.28, "angle_from_the_leaving_atom": 110}]}, {"point": "saddle 1", "what": "Between the two ends of its descents, Si2–O6 forms.", "unstable_mode_per_cm": "57i", "that_mode_mostly_changes": ["Si2–O6"], "free_energy_at_25_C_kJ_per_mol": {"ωB97M-V": 30.0, "PBE0-D3(BJ)": 34.2, "r²SCAN-D4": 26.8, "LC-ωPBE-D3(BJ)": 38.3, "CCSD(T)": 36.1, "ωB97M-V in C-PCM": 28.2}, "energy_without_thermal_terms_by_ωB97M-V_kJ_per_mol": -46.0, "centre": "Si2", "centre's_charge": 1.23, "centre's_neighbours": [{"atoms": "Si2–H5", "group": "H, which leaves", "length_ang": 1.479, "bond_order": 0.86, "charge": -0.21}, {"atoms": "Si2–O1", "group": "OH", "length_ang": 1.714, "bond_order": 0.64, "charge": -0.95, "hydrogen_bonds_accepted": 0, "angle_from_the_leaving_atom": 95}, {"atoms": "Si2–O3", "group": "OH", "length_ang": 1.665, "bond_order": 0.73, "charge": -0.93, "hydrogen_bonds_accepted": 0, "angle_from_the_leaving_atom": 119}, {"atoms": "Si2–Si4", "group": "SiH₃", "length_ang": 2.351, "bond_order": 0.91, "charge": 0.28, "angle_from_the_leaving_atom": 120}, {"atoms": "Si2–O6", "group": "O(Cl)", "length_ang": 2.263, "bond_order": 0.23, "charge": -0.72, "hydrogen_bonds_accepted": 2, "angle_from_the_leaving_atom": 79}]}, {"point": "intermediate 1", "what": "an adduct", "molecules": "Si₂H₆O₃Cl⁻ + 3 H₂O", "free_energy_at_25_C_kJ_per_mol": {"ωB97M-V": 26.8, "PBE0-D3(BJ)": 29.4, "LC-ωPBE-D3(BJ)": 35.6, "CCSD(T)": 30.4, "ωB97M-V in C-PCM": 21.7}, "energy_without_thermal_terms_by_ωB97M-V_kJ_per_mol": -50.5, "centre": "Si2", "centre's_charge": 1.2, "centre's_neighbours": [{"atoms": "Si2–H5", "group": "H, which leaves", "length_ang": 1.493, "bond_order": 0.82, "charge": -0.21}, {"atoms": "Si2–O1", "group": "OH", "length_ang": 1.703, "bond_order": 0.67, "charge": -0.89, "hydrogen_bonds_accepted": 1, "angle_from_the_leaving_atom": 123}, {"atoms": "Si2–O3", "group": "OH", "length_ang": 1.763, "bond_order": 0.56, "charge": -0.9, "hydrogen_bonds_accepted": 1, "angle_from_the_leaving_atom": 89}, {"atoms": "Si2–Si4", "group": "SiH₃", "length_ang": 2.354, "bond_order": 0.91, "charge": 0.29, "angle_from_the_leaving_atom": 121}, {"atoms": "Si2–O6", "group": "O(Cl)", "length_ang": 1.914, "bond_order": 0.43, "charge": -0.73, "hydrogen_bonds_accepted": 1, "angle_from_the_leaving_atom": 77}]}, {"point": "saddle 2", "what": "Between the two ends of its descents, H5–O6 forms, Si2–H5 breaks and O6–Cl7 breaks.", "unstable_mode_per_cm": "382i", "that_mode_mostly_changes": ["H5–O6", "O6–Cl7"], "free_energy_at_25_C_kJ_per_mol": {"ωB97M-V": 67.0, "PBE0-D3(BJ)": 53.7, "r²SCAN-D4": 26.5, "LC-ωPBE-D3(BJ)": 89.3, "CCSD(T)": 63.2, "ωB97M-V in C-PCM": 61.3}, "energy_without_thermal_terms_by_ωB97M-V_kJ_per_mol": -6.3, "centre": "Si2", "centre's_charge": 1.28, "centre's_neighbours": [{"atoms": "Si2–H5", "group": "H, which leaves", "length_ang": 1.577, "bond_order": 0.6, "charge": -0.2}, {"atoms": "Si2–O1", "group": "OH", "length_ang": 1.726, "bond_order": 0.6, "charge": -0.91, "hydrogen_bonds_accepted": 1, "angle_from_the_leaving_atom": 159}, {"atoms": "Si2–O3", "group": "OH", "length_ang": 1.706, "bond_order": 0.65, "charge": -0.88, "hydrogen_bonds_accepted": 1, "angle_from_the_leaving_atom": 88}, {"atoms": "Si2–Si4", "group": "SiH₃", "length_ang": 2.355, "bond_order": 0.89, "charge": 0.28, "angle_from_the_leaving_atom": 99}, {"atoms": "Si2–O6", "group": "O(Cl)", "length_ang": 1.746, "bond_order": 0.61, "charge": -0.66, "hydrogen_bonds_accepted": 1, "angle_from_the_leaving_atom": 67}], "other_changing_bonds": [{"atoms": "H5–O6", "length_ang": 1.834, "bond_order": 0.14}, {"atoms": "O6–Cl7", "length_ang": 1.9, "bond_order": 0.79}]}, {"point": "the products' complex", "molecules": "Si₂H₆O₃ + Cl⁻ + 3 H₂O", "free_energy_at_25_C_kJ_per_mol": {"ωB97M-V": -422.1, "PBE0-D3(BJ)": -420.8, "r²SCAN-D4": -424.2, "LC-ωPBE-D3(BJ)": -419.3, "CCSD(T)": -424.6, "ωB97M-V in C-PCM": -431.9}, "energy_without_thermal_terms_by_ωB97M-V_kJ_per_mol": -505.1, "centre": "Si2", "centre's_charge": 1.5, "centre's_neighbours": [{"atoms": "Si2–H5", "group": "H(O), which leaves", "length_ang": 2.294, "bond_order": 0, "charge": 0.36}, {"atoms": "Si2–O1", "group": "OH", "length_ang": 1.649, "bond_order": 0.76, "charge": -0.94, "hydrogen_bonds_accepted": 0}, {"atoms": "Si2–O3", "group": "OH", "length_ang": 1.645, "bond_order": 0.77, "charge": -0.95, "hydrogen_bonds_accepted": 0}, {"atoms": "Si2–Si4", "group": "SiH₃", "length_ang": 2.337, "bond_order": 0.93, "charge": 0.33}, {"atoms": "Si2–O6", "group": "OH", "length_ang": 1.651, "bond_order": 0.76, "charge": -0.94, "hydrogen_bonds_accepted": 0}]}], "barrier": {"at_25_C_kJ_per_mol": {"ωB97M-V": 67.0, "PBE0-D3(BJ)": 53.7, "r²SCAN-D4": 26.8, "LC-ωPBE-D3(BJ)": 89.3, "CCSD(T)": 63.2, "ωB97M-V in C-PCM": 61.3}, "range_over_the_methods_kJ_per_mol": 62.5, "that_range_as_percent_of_ωB97M-V's_barrier": 93, "by_ωB97M-V_it_runs": "from the separate reactants to saddle 2", "its_parts_by_ωB97M-V_kJ_per_mol": {"energy_in_a_vacuum": -76.2, "the_continuum": 69.9, "zero_point_energy": 13.4, "thermal_enthalpy": -4.6, "minus_T_times_entropy": 64.5}, "the_same_rise_by_the_structures'_B3LYP-D4_kJ_per_mol": 54.9}, "rates": [{"celsius": 25, "barrier_by_ωB97M-V_kJ_per_mol": 67.0, "log10_of_the_rate_per_second_with_1_mol_per_L_of_etchant": {"ωB97M-V": 1.1, "PBE0-D3(BJ)": 3.4, "r²SCAN-D4": 8.1, "LC-ωPBE-D3(BJ)": -2.8, "CCSD(T)": 1.7, "ωB97M-V in C-PCM": 2.0}, "log10_of_the_dilute_rate_constant_from_the_separate_reactants_by_ωB97M-V_L_per_mol_s": 1.1}, {"celsius": 80, "barrier_by_ωB97M-V_kJ_per_mol": 78.5, "log10_of_the_rate_per_second_with_1_mol_per_L_of_etchant": {"ωB97M-V": 1.2, "PBE0-D3(BJ)": 3.2, "r²SCAN-D4": 7.2, "LC-ωPBE-D3(BJ)": -2.0, "CCSD(T)": 1.8, "ωB97M-V in C-PCM": 2.1}}], "net_reaction": {"about": "That bond's reaction with the neutral reagent, between separate molecules in the continuum with no explicit water, each at 1 mol/L but for water, which is pure. The path's own products may differ from these, as by taking up water. Against eight measured equilibria, ωB97M-V's net reactions are 28 kJ/mol (109%) too favourable for the four in which HF replaces a borate's OH, and 6 (47%) off on average for the rest.", "smiles": "OCl + O[SiH](O)[SiH3] >> Cl + O[Si](O)(O)[SiH3]", "free_energy_at_25_C_kJ_per_mol": {"ωB97M-V": -363.8, "PBE0-D3(BJ)": -359.1, "r²SCAN-D4": -365.8, "LC-ωPBE-D3(BJ)": -368.0, "CCSD(T)": -369.4, "ωB97M-V in C-PCM": -364.1}, "energy_without_thermal_terms_by_ωB97M-V_kJ_per_mol": -371.9}, "starts_in_the_search": 8382, "series": ["Si–H, with OH or SiH₃ on the centre, in which what changes is the number of SiH₃ groups on the centre", "Si(SiH₃)–H, with H or OH on the centre, in which what changes is the number of OH groups on the centre", "Si(SiH₃)(OH)₂–H with each etchant"], "structures_ang": {"the separate cluster": ["O -0.580 -1.739 -0.447", "Si -0.658 -0.163 0.062", "O -0.784 -0.036 1.710", "Si 1.394 0.815 -0.506", "H -1.400 -2.255 -0.507", "H -1.851 0.473 -0.554", "H -1.647 -0.178 2.130", "H 1.439 2.221 -0.027", "H 2.509 0.057 0.121", "H 1.578 0.806 -1.981"], "the reactants' complex": ["O -0.331 -0.444 -1.982", "Si -1.741 -0.357 -1.146", "O -1.979 1.102 -0.411", "Si -1.882 -2.102 0.435", "H -2.832 -0.473 -2.146", "O 1.814 -0.314 -0.566", "Cl 3.115 -1.227 -1.159", "O -0.060 2.027 1.218", "O 1.424 -0.187 2.043", "O 1.940 2.328 -0.709", "H 0.539 -0.442 -1.452", "H -1.290 1.426 0.237", "H -0.890 -1.948 1.534", "H -1.645 -3.428 -0.203", "H -3.235 -2.140 1.058", "H 0.369 1.250 1.649", "H 0.606 2.291 0.540", "H 1.622 -0.333 1.072", "H 0.875 -0.943 2.302", "H 1.977 1.327 -0.733", "H 1.604 2.588 -1.579"], "saddle 1": ["O 0.461 -3.327 -0.421", "Si 0.548 -1.622 -0.262", "O -0.955 -1.236 -0.866", "Si 0.770 -1.380 2.067", "H 1.726 -1.478 -1.144", "O 0.854 0.620 -0.229", "Cl 2.473 1.075 0.013", "O -2.259 1.258 -1.079", "O 0.074 1.627 -2.590", "O -0.807 2.203 1.120", "H -0.244 -3.765 0.079", "H -1.314 -0.322 -0.855", "H 0.297 -2.606 2.779", "H -0.011 -0.240 2.620", "H 2.187 -1.184 2.484", "H -1.928 1.669 -0.249", "H -1.589 1.527 -1.745", "H 0.417 2.531 -2.650", "H 0.440 1.265 -1.734", "H -0.127 1.606 0.695", "H -1.013 1.779 1.966"], "intermediate 1": ["O -0.727 -1.038 -0.618", "Si 0.399 -0.427 0.504", "O 1.653 -0.270 -0.726", "Si 1.561 -2.023 1.787", "H 0.534 1.031 0.794", "O -0.970 -0.134 1.808", "Cl -2.046 -1.408 2.227", "O -2.537 1.896 0.576", "O 1.166 1.889 -2.312", "O -1.558 1.264 -2.041", "H -1.562 -1.352 -0.237", "H 1.823 -1.063 -1.257", "H 2.036 -3.149 0.929", "H 0.835 -2.627 2.938", "H 2.791 -1.388 2.349", "H -2.239 1.791 -0.353", "H -2.022 1.218 1.064", "H 1.470 2.666 -1.818", "H 1.410 1.113 -1.742", "H -0.660 1.637 -2.193", "H -1.358 0.374 -1.678"], "saddle 2": ["O -1.145 0.362 1.260", "Si 0.100 -0.653 0.629", "O -0.860 -1.088 -0.713", "Si 0.198 -2.303 2.306", "H 1.366 -1.086 -0.206", "O 1.412 0.496 0.720", "Cl 1.366 1.979 1.907", "O 0.001 -0.096 -3.126", "O 1.022 2.076 -1.718", "O -1.592 2.464 -0.616", "H -0.893 0.887 2.035", "H -1.806 -0.894 -0.618", "H 0.665 -1.720 3.599", "H 1.134 -3.416 1.976", "H -1.135 -2.919 2.573", "H -0.317 -0.530 -2.297", "H 0.659 -0.706 -3.492", "H 0.742 1.341 -2.312", "H 1.323 1.616 -0.910", "H -0.713 2.442 -1.051", "H -1.527 1.750 0.054"], "the products' complex": ["O 0.900 1.193 0.364", "Si 1.407 -0.371 0.246", "O 0.933 -1.046 -1.179", "Si 3.743 -0.377 0.305", "H -0.123 -1.360 1.641", "O 0.855 -1.256 1.526", "Cl -2.244 -1.440 1.724", "O -1.767 1.514 0.879", "O -2.485 1.293 -1.780", "O -1.732 -1.362 -1.424", "H -0.050 1.375 0.577", "H -0.045 -1.188 -1.324", "H 4.238 0.223 1.573", "H 4.270 -1.764 0.210", "H 4.300 0.410 -0.828", "H -2.019 0.631 1.250", "H -2.079 2.173 1.518", "H -2.258 1.506 -0.845", "H -1.828 1.767 -2.311", "H -2.033 -0.447 -1.640", "H -1.983 -1.476 -0.480"]}, "run_times": ["search by a learned potential (OrbMol-v2) plus a model of solvation, 3 runs (11 to 21 atoms): 36 to 885 s each on 16 vCPUs (AMD EPYC).", "convergence of saddles, with the descents to their ends, by B3LYP-D4 in C-PCM water, in PySCF, 2 runs (21 atoms): 443 to 583 s each on 8 vCPUs (AMD EPYC).", "relaxation of the lowest candidates by B3LYP-D4 in C-PCM water, in PySCF, 3 runs (21 atoms): 227 to 368 s each on 8 vCPUs (AMD EPYC, Intel Xeon).", "vibrations by B3LYP-D4 in C-PCM water, in PySCF, 5 runs (21 atoms): 312 to 792 s each on 16 vCPUs (AMD EPYC).", "search by a learned potential (OrbMol-v2) plus a model of solvation, 3 runs (2 to 10 atoms): 9 to 215 s each on 4 vCPUs (AMD EPYC).", "relaxation of the lowest candidates by B3LYP-D4 in C-PCM water, in PySCF, 5 runs (2 to 11 atoms): 16 to 142 s each on 4 vCPUs (AMD EPYC, Intel Xeon).", "vibrations by B3LYP-D4 in C-PCM water, in PySCF, 5 runs (2 to 11 atoms): 7 to 167 s each on 4 vCPUs (AMD EPYC).", "def2-TZVPD single points in PySCF, in four functionals in SMD water, and in ωB97M-V also in C-PCM and a vacuum, 10 runs (2 to 21 atoms): 9 to 679 s each on 4 vCPUs (AMD EPYC, Intel Xeon)."]}